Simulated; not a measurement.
{"formula": "CrP4", "space_group": "C2/c", "property": "Bader charges", "method": {"name": "r²SCAN, with Bader's analysis of the density", "program": "our DFT code", "known_error": "In our tests on over 100 crystals, our DFT code's and VASP's mean charges of an element differed by 0.01 e in the median, and by about 0.3 e at most, in perchlorates, where our DFT code's match a calculation with all the electrons."}, "notes": ["Sites are numbered by element in the order of the structure's list, and are given only where an element's atoms differ by 0.05 e or more.", "A Bader charge is not an oxidation state: in a salt it's usually smaller, and in an alloy it also counts how the atoms share the space.", "Our own script averages the atoms' charges, and gives any maximum of the density on a bond between two like atoms of a non-metal or metalloid to those atoms.", "The remaining notes are on the crystal's structure and ground state.", "r²SCAN can choose the wrong magnetic order, or give one to a crystal that really has none."], "caution": "The crystal's structure or ground state is in some doubt; see the notes after the results.", "structure": {"cell": {"a": 5.188, "b": 10.848, "c": 5.924, "beta": 111.2}, "sites": [["Cr", "4e", 0, 0.0699, 0.25], ["P", "8f", 0.2269, 0.2729, 0.8115], ["P", "8f", 0.2273, 0.4163, 0.319]], "relaxed_in": "r²SCAN", "starting_structure": "a calculated one from the Materials Project"}, "values": {"mean_charges_e": {"Cr": 0.93, "P": -0.23}, "charges_of_unlike_sites_e": {"P1": -0.13, "P2": -0.34}, "mean_basin_volumes_Å3": {"Cr": 10.2, "P": 16.9}}, "ground_state": {"method": "r²SCAN", "program": "our DFT code", "energy_above_hull_meV_per_atom": 0, "magnetic_order": "antiferromagnetic"}, "notes_on_the_results": {"notes": ["The remaining notes are on the crystal's structure and ground state.", "Calculated moments can open a gap as narrow as this crystal's in one that is really a metal, as r²SCAN's do in TaSe₂, though a real gap may also be wider."]}, "run_times": {"this_property": ["Our DFT code, r²SCAN single point with Bader charges (20 atoms, 126 k-points, spin-polarised): 50 s on 16 vCPUs (Intel Xeon)."]}}